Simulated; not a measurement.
{"formula": "LiPaZrS4", "space_group": "Imma", "property": "band gap", "method": {"name": "HSE06, without phonons or spin–orbit coupling", "program": "dft", "known_error": "In our tests HSE06 left no gap in two magnets that are measured to have one of about 1 eV or more."}, "notes": ["The calculation keeps the crystal's symmetry, so it could miss a gap that needs orbitals or charges to order, or atoms to pair.", "The remaining notes are on the crystal's structure and ground state.", "Few compounds of Pa have been made, so a missing competing phase is likelier than usual.", "A partly filled 5f shell has several states in r²SCAN, and a calculation can end in one that is up to 0.1 eV per atom above the lowest, with another gap and another ranking of the magnetic orders.", "r²SCAN puts the filled 5f levels of protactinium too high and the empty ones too low, which can close a gap, and then makes its magnetic order unreliable.", "r²SCAN can give a metal moments that are too large, or that the real one lacks, and can choose the wrong order."], "caution": "Some of these results are doubtful; see the notes after them.", "structure": {"cell": {"a": 7.438, "b": 8.054, "c": 10.87}, "sites": [["Li", "4e", 0, 0.25, 0.6356], ["Pa", "4a", 0, 0, 0], ["Zr", "4c", 0.25, 0.25, 0.25], ["S", "8h", 0, 0.021, 0.25], ["S", "8i", 0.2469, 0.25, 0.0097]], "relaxed_in": "r²SCAN", "starting_structure": "a calculated one from the Alexandria database"}, "values": {"band_gap_eV": 0.0}, "ground_state": {"method": "r²SCAN", "program": "dft", "energy_above_hull_meV_per_atom": 49, "band_gap_eV": 0.0, "band_gap_with_spin_orbit_eV": 0.0, "magnetic_order": "ferromagnetic"}, "notes_on_the_results": {"notes": ["Neither spin has a gap at the Fermi level in HSE06.", "HSE06's state is the lower of two that were found with the d or f orbitals filled differently, by 6 meV per atom.", "The remaining notes are on the crystal's structure and ground state.", "The ground state's moments on protactinium are the spins alone, without the orbital moments that spin–orbit coupling brings. The real moments on protactinium, and their order, may be quite different, or they may vanish.", "Spin–orbit coupling takes the ground state's density of states at the Fermi level from 0.46 to 0.61 per eV per atom. So large a change may come from a sharp peak, and is then unreliable."]}, "run_times": {"this_property": ["HSE06 single point with band energies (14 atoms, 48 k-points, bands at 9 k-points, spin-polarised): 12 min on 16 vCPUs (Intel Xeon).", "HSE06 single point with band energies (14 atoms, 48 k-points, bands at 9 k-points, spin-polarised): 6.2 min on 32 vCPUs (Intel Xeon).", "PBEsol+U single point, 3 runs (14 atoms, 2×2×2 k-mesh, spin-polarised): 22 to 28 s each on 4 vCPUs (Intel Xeon), summing to 77 s.", "PBEsol+U search for the lowest filling of the orbitals (14 atoms, 2×2×2 k-mesh, spin-polarised, light settings): 24 s on 4 vCPUs (Intel Xeon).", "Together these used 6.6 vCPU-hours."]}}